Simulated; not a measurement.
{"formula": "Zn2Ga4Sn", "space_group": "C2/m", "property": "optical response and colour of a metal", "method": {"name": "r²SCAN", "program": "dft", "known_error": "In our tests on 21 metals, its reflectance near 633 nm missed the measured one by 4 percentage points in the median, but by 19 to 28 in copper, TiN and AuAl₂, and in an earlier test by 38 in VN."}, "notes": ["The spectrum is that of independent particles, without local fields or spin–orbit coupling. The free electrons' damping isn't calculated, but taken as 0.1 eV. The transitions between bands are smeared by 0.1 eV, and their lifetimes, which would smooth peaks and dips, are left out.", "A reflectance is a flat surface's at normal incidence, and the colour is that of its mirror reflection in daylight. They and ε are means over polarisations. The film is free-standing and has that mean ε, and the sunlight is AM1.5G. The sphere is far smaller than the wavelength, and a value for a range is a mean over photon energy.", "The lowest plasmon is taken as the first energy at which ε₁ rises through zero with an ε₂ under 2, or under 5 if that zero is sharp. The strongest peak of energy loss can lie far higher. Over 8 eV ε₁ often grazes zero, so the plasmon can be many eV wide, and another zero could have counted. Its energy hasn't been tested against measurement.", "The remaining notes are on the crystal's structure and ground state.", "r²SCAN puts grey tin, the reference for Sn, about 0.1 eV per atom too far below white tin, the metal (against the real difference in Mehl et al., arXiv:2010.07168). So a metal's formation energy can be about 0.1 eV too high for each Sn atom, as our fit to measured intermetallics also finds, with a wide scatter. That changes its energy above the hull only where elemental Sn is a competing phase."], "structure": {"cell": {"a": 9.313, "b": 6.604, "c": 4.932, "beta": 121.64}, "sites": [["Zn", "4i", 0.4898, 0, 0.2406], ["Ga", "8j", 0.2032, 0.197, 0.7014], ["Sn", "2a", 0, 0, 0]], "relaxed_in": "r²SCAN", "starting_structure": "a calculated one from the Alexandria database"}, "values": {"unscreened_plasma_energy_of_free_electrons_eV": 8.21, "least_unscreened_plasma_energy_over_polarisations_eV": 7.67, "polarisation_of_plasmon_and_onset": "in the direction in which the crystal conducts best", "lowest_plasmon_eV": 13.59, "interband_onset_eV": null, "reflectance_percent": {"450 nm": 88, "550 nm": 88, "633 nm": 86, "650 nm": 86}, "permittivity_at_633_nm": {"ε1": -50, "ε2": 34}, "interband_ε2": {"0.5 eV": 222, "0.75 eV": 135, "1 eV": 95, "1.25 eV": 71, "1.5 eV": 58, "2 eV": 31, "3 eV": 7.8, "5 eV": 1.6}, "plasmonic_quality_−ε1/ε2_at_633_nm": 1.5, "colour_CIELAB": {"L*": 95, "a*": -1, "b*": -1, "C*": 1}, "sunlight_absorbed_by_an_opaque_piece_percent": 13, "daylight_through_a_10_nm_film_percent": 8, "width_of_hyperbolic_range_eV": 0.0, "absorption_of_a_small_sphere_in_water_um2_per_um3": {"400 to 700 nm": 3.4, "700 to 1350 nm": 1.2}, "mean_interband_ε2_from_800_to_2500_nm": 108}, "ground_state": {"method": "r²SCAN", "program": "dft", "energy_above_hull_meV_per_atom": 129, "magnetic_order": "none"}, "notes_on_the_results": {"notes": ["The free electrons' plasma energy is 8.21 eV (8.6 at 50° from c, 8.3 at 18° from a and 7.7 along b). The plasmon is given for light polarised in the direction in which the crystal conducts best. With the transitions between bands, the lowest plasmon lies at 13.59 eV, where that polarisation's ε₁ rises through zero and ε₂, with the free electrons' part, is 0.23.", "For light polarised in the direction in which the crystal conducts best, the ε₂ of the transitions between bands is already over 1 at 0.3 eV, the lowest energy that is looked at, so no onset is given. A clear window, in which it stays under 1 just above the plasmon, is looked for only where the plasmon lies under 5 eV.", "At 633 nm, depending on the polarisation, the reflectance runs from 85 to 88%, a contrast of 3 points.", "The absorption of a small sphere of it in water has no strong, clear peak between 0.5 and 5 eV, but rises to 39 μm² per μm³ by 5 eV. The sphere's plasmon needs ε₁ near −3.5 and a small ε₂."]}, "run_times": {"this_property": ["r²SCAN single point with independent-particle optics (7 atoms, 540 k-points, 87 bands, k·p interpolation between the k-points): 2.5 min on 4 vCPUs (Intel Xeon)."]}}